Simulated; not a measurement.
{"formula": "NbBS", "space_group": "P-3m1", "property": "Bader charges", "method": {"name": "r²SCAN+rVV10, with Bader's analysis of the density", "program": "our DFT code", "known_error": "In our tests on over 100 crystals, our DFT code's and VASP's mean charges of an element differed by 0.01 e in the median, and by about 0.3 e at most, in perchlorates, where our DFT code's match a calculation with all the electrons."}, "notes": ["A Bader charge is not an oxidation state: in a salt it's usually smaller, and in an alloy it also counts how the atoms share the space.", "Our own script averages the atoms' charges, and gives any maximum of the density on a bond between two like atoms of a non-metal or metalloid to those atoms.", "Electrons between the atoms, as in an electride, count as an atom's unless the density has a maximum there."], "caution": "The crystal's structure or ground state is in some doubt; see the notes after the results.", "values": {"mean_charges_e": {"Nb": 1.59, "B": -0.79, "S": -0.81}, "mean_basin_volumes_Å3": {"Nb": 11.6, "B": 8.7, "S": 22.0}}, "structure": {"cell": {"a": 3.202, "c": 9.526}, "sites": [["Nb", "2c", 0, 0, 0.1665], ["B", "2d", "1/3", "2/3", 0.0007], ["S", "2d", "1/3", "2/3", 0.6621]], "relaxed_in": "r²SCAN+rVV10", "starting_structure": "a calculated one from the Alexandria database"}, "ground_state": {"method": "r²SCAN+rVV10", "program": "our DFT code", "energy_above_hull_meV_per_atom": 18, "magnetic_order": "none"}, "notes_on_the_results": {"notes": ["The remaining notes are on the crystal's structure and ground state.", "The crystal's relaxation began in space group C2/m with 6 atoms in the primitive cell, and ended within 0.03 Å of the higher symmetry of space group P-3m1.", "The crystal lies 18 meV per atom above another structure of this formula, one from our own calculations in space group R3m."]}, "run_times": {"this_property": ["Our DFT code, r²SCAN+rVV10 single point with Bader charges (6 atoms, 1,125 k-points): 8 s on 16 vCPUs (AMD EPYC)."]}}